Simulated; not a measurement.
{"material": "amorphous Hf₈₈Si₁₂ oxide", "family": "amorphous high-κ oxides", "design": {"base": "Hf", "second": "Si", "second_percent": 12, "third": null, "third_percent": 0, "fourth": null, "fourth_percent": 0, "nitrogen": 0}, "nominal_atomic_percent": {"Hf": 29.33, "O": 66.67, "Si": 4.0}, "method": "The learned potential PET-MAD-S 1.6 cooled 6 melts of about 99 atoms (starting temperature 4100 to 4500 K) at 91 to 99 K/ps, with its pressure corrected to DFT's, to 45% of their starting temperature, and then to 300 K in a few ps. r²SCAN+rVV10 then relaxed each glass's atoms and volume at 0 K. Springs kept the hot anions from pairing. So fast a quench leaves more disorder than a real glass has, and the composition may really crystallise or unmix. VASP then calculated the cells in r²SCAN+rVV10 at one k-point, without spin. A cell counts as relaxed if no force is over 0.15 eV/Å. A learned potential proposes how the ions follow a strain or a field, and directions in which it slides are pinned. That can leave one cell's modulus a fifth too high. The moduli are Voigt's averages, an upper bound. Neighbours are counted within 1.32 times the cation's usual distance to its three nearest anions, and their means are over the cations. The mean bond length averages each kind of bond's median. The formation energy is from the elements' crystals and molecules, whose runs had their own cutoff and k-meshes, with no correction. The electrons' responses are plain r²SCAN's. The spectrum is of independent electrons on a finer mesh, with the empty bands raised by HSE06's shift. Tauc's line is fitted where α is 30,000 to 200,000 per cm, and no gap is given where it ends well below the cells' lowest transitions. The index is at 633 nm, from ε∞ in a finite field, with that spectrum's dispersion.", "check_against_measurements": {"summary": "Against measurements on dense films and bulk glasses of oxides and oxynitrides, this method's mean error, and its root-mean-square error in a change, were: density 1% low and 5% (45 cases); Young's modulus 18% low and 21% (29 cases); index 1% high and 3% (34 cases); dielectric constant κ 3% low and 37% (76 cases); Tauc gap 13% low and 23% (31 cases, and 1 with no value). Over amorphous materials of all sorts, they were 1% high and 2% for 50 bond lengths, and 1% high and 13% for 53 coordination numbers. No formation energy or thermal conductivity was compared.", "properties": {"density": {"bar": "met", "least_change_taken_as_resolved": "12%"}, "Young's modulus": {"bar": "missed, with an error in a change of 21% (23% among films), against a bar of 11% and 64% for predicting no change", "least_change_taken_as_resolved": "26%"}, "refractive index": {"bar": "missed, with an error in a change of 4.1% among films, against a bar of 3.5% and 19% for predicting no change", "least_change_taken_as_resolved": "7%"}, "dielectric constant κ": {"bar": "missed, with an error in a change of 37% (45% among films), against a bar of 15% and 90% for predicting no change", "least_change_taken_as_resolved": "57%"}, "Tauc gap": {"bar": "missed, with an error in a change of 23%, against a bar of 9% and 39% for predicting no change", "least_change_taken_as_resolved": "26%"}, "mean bond length": {"bar": "missed, with an error in a change of 2.7% among films, against a bar of 2% and 22% for predicting no change", "least_change_taken_as_resolved": "4%"}, "mean coordination number": {"bar": "missed, with an error in a change of 13% (15% among films), against a bar of 10% and 69% for predicting no change", "least_change_taken_as_resolved": "17%"}}}, "density_g_per_cm3": {"mean": 8.715, "standard_error": 0.109, "cells": 6}, "youngs_modulus_gpa": {"mean": 142.627, "standard_error": 8.616, "cells": 6}, "refractive_index": {"mean": 2.027, "standard_error": 0.014, "cells": 4}, "static_dielectric_constant": {"mean": 16.154, "standard_error": 0.733, "cells": 4}, "tauc_gap_ev": {"mean": 5.593, "standard_error": 0.054, "cells": 4}, "mean_coordination": {"mean": 6.126, "standard_error": 0.073, "cells": 6}, "mean_bond_length_angstrom": {"mean": 2.068, "standard_error": 0.003, "cells": 6}, "formation_energy_ev_per_atom": {"mean": -3.631, "standard_error": 0.006, "cells": 6}, "reuss_lower_bound_on_youngs_modulus_gpa": 132.178, "neighbours": {"Hf": {"O": {"number": 6.408, "median_distance_angstrom": 2.106}}, "O": {"Hf": {"number": 2.816, "median_distance_angstrom": 2.106}, "Si": {"number": 0.247, "median_distance_angstrom": 1.636}}, "Si": {"O": {"number": 4.083, "median_distance_angstrom": 1.636}}}, "spectrum": {"note": "Near and below the gap it includes the defect states that so fast a quench leaves.", "photon_energy_ev": [4.6, 5.1, 5.6, 6.1, 6.6, 7.1, 7.6, 8.1, 8.6], "epsilon_2": [0.0, 0.001, 0.039, 0.331, 1.193, 2.65, 3.953, 4.751, 5.058]}, "notes_on_the_results": {"remarks": ["HSE06's highest filled and lowest empty levels at Γ, which may be a defect's, lie 5.52, 5.74, 5.48, 5.16 eV apart in the cells. It puts the six levels on each side of the gap 1.12 eV further apart, on average, than r²SCAN does.", "Tauc's line is fitted to the cells' mean r²SCAN spectrum of independent electrons, raised by that much, where α is 30,000 to 200,000 cm⁻¹. α first reaches 10,000 cm⁻¹ at 5.75 eV and 100,000 cm⁻¹ at 6.45 eV.", "The cells' own indices are 2.020, 2.001, 2.020, 2.065, and those cells' mean density is 8.601 g/cm³."]}, "run_times": ["melt and quench on the learned potential PET-MAD-S 1.6 (with VASP's single points, to correct its pressure), 6 runs (99 atoms): 3,299 to 7,739 s each on 4 vCPUs (AMD EPYC, Intel Xeon).", "r²SCAN+rVV10 relaxation in VASP, 6 runs (99 atoms): 242 to 2,889 s each on 16 vCPUs (AMD EPYC, Intel Xeon).", "r²SCAN response to a field in VASP, 4 runs (99 atoms): 1,080 to 3,449 s each on 16 vCPUs (AMD EPYC, Intel Xeon).", "r²SCAN+rVV10 force constants in VASP, 4 runs (99 atoms): 465 to 648 s each on 16 vCPUs (AMD EPYC, Intel Xeon).", "r²SCAN+rVV10 elastic constants in VASP, 6 runs (99 atoms): 798 to 1,138 s each on 16 vCPUs (AMD EPYC, Intel Xeon).", "HSE06 levels in VASP, 4 runs (99 atoms): 181 to 252 s each on 16 vCPUs (AMD EPYC, Intel Xeon).", "r²SCAN optical spectrum in VASP, 4 runs (99 atoms): 606 to 772 s each on 16 vCPUs (AMD EPYC, Intel Xeon)."]}